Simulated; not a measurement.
{"series": "Permittivity and gap: perovskite LaLuO₃, as a (111) film under biaxial strain", "what_changes": "the strain", "about": "These values are gathered from the members' own records, and the series may have further members that aren't given here. A pair of members is compared in the methods that have both. The methods disagree on it if two put it in opposite orders, each by more than any stated margin, and it's otherwise too close to tell if one is within that margin. Signs are counted likewise. A percentage is null where the mean size is within the margin. Agreement between methods doesn't show that they're right.", "quantities": [{"quantity": "1000 over the static permittivity normal to the film", "methods_and_checks": ["DFT in VASP at 0 K, in small ordered cells, from structures that the learned potential PET-MAD proposed. Each functional has its own relaxations. A ferroelectric cell's permittivity is that of one frozen domain. So a dopant or strain that makes it more polar can lower it here, and yet raise it at room temperature, by bringing the Curie point nearer. No such permittivity has a check against measurements. Of the checks against measurements that bear on such cells, r²SCAN+rVV10 passed 2 and missed 1, as the members' records say."], "members": [{"member": "−2%", "r²SCAN+rVV10": 35.5, "PBEsol": 32.9, "LDA": 35.6}, {"member": "0%", "r²SCAN+rVV10": 32.8, "PBEsol": 31.0, "LDA": 32.6}, {"member": "+2%", "r²SCAN+rVV10": 32.4, "PBEsol": 30.1, "LDA": 32.0}], "agreement": {"margin": 0.5, "all methods": {"on_each_member's_sign": {"agree": 3, "disagree": 0}, "on_each_pair's_order": {"agree": 2, "disagree": 0, "too_close_to_tell": 1}}, "PBEsol against r²SCAN+rVV10": {"on_each_member's_sign": {"agree": 3, "disagree": 0}, "on_each_pair's_order": {"agree": 2, "disagree": 0, "too_close_to_tell": 1}, "mean_difference": -2.23, "mean_absolute_difference_as_percent_of_the_mean_size": 6.7, "mean_absolute_difference_in_changes_between_members_as_percent_of_their_mean_size": 25.8}, "LDA against r²SCAN+rVV10": {"on_each_member's_sign": {"agree": 3, "disagree": 0}, "on_each_pair's_order": {"agree": 2, "disagree": 0, "too_close_to_tell": 1}, "mean_difference": -0.167, "mean_absolute_difference_as_percent_of_the_mean_size": 0.7, "mean_absolute_difference_in_changes_between_members_as_percent_of_their_mean_size": 16.1}}}, {"quantity": "1000 over the mean static permittivity", "methods_and_checks": ["DFT in VASP at 0 K, in small ordered cells, from structures that the learned potential PET-MAD proposed. Each functional has its own relaxations. A ferroelectric cell's permittivity is that of one frozen domain. So a dopant or strain that makes it more polar can lower it here, and yet raise it at room temperature, by bringing the Curie point nearer. No such permittivity has a check against measurements. Of the checks against measurements that bear on such cells, r²SCAN+rVV10 passed 2 and missed 1, as the members' records say."], "members": [{"member": "−2%", "r²SCAN+rVV10": 36.9, "PBEsol": 34.4, "LDA": 36.6}, {"member": "0%", "r²SCAN+rVV10": 33.8, "PBEsol": 32.0, "LDA": 33.7}, {"member": "+2%", "r²SCAN+rVV10": 32.8, "PBEsol": 31.3, "LDA": 33.3}], "agreement": {"margin": 0.5, "all methods": {"on_each_member's_sign": {"agree": 3, "disagree": 0}, "on_each_pair's_order": {"agree": 2, "disagree": 0, "too_close_to_tell": 1}}, "PBEsol against r²SCAN+rVV10": {"on_each_member's_sign": {"agree": 3, "disagree": 0}, "on_each_pair's_order": {"agree": 3, "disagree": 0}, "mean_difference": -1.93, "mean_absolute_difference_as_percent_of_the_mean_size": 5.6, "mean_absolute_difference_in_changes_between_members_as_percent_of_their_mean_size": 24.4}, "LDA against r²SCAN+rVV10": {"on_each_member's_sign": {"agree": 3, "disagree": 0}, "on_each_pair's_order": {"agree": 2, "disagree": 0, "too_close_to_tell": 1}, "mean_difference": 0.0333, "mean_absolute_difference_as_percent_of_the_mean_size": 0.9, "mean_absolute_difference_in_changes_between_members_as_percent_of_their_mean_size": 19.5}}}, {"quantity": "the permittivity between fields of ±1 MV/cm normal to the film", "methods_and_checks": ["DFT in VASP at 0 K, in small ordered cells, from structures that the learned potential PET-MAD proposed. Each functional has its own relaxations. For such cells it has no check against measurements."], "members": [{"member": "−2%", "r²SCAN+rVV10": 28.2, "PBEsol": 30.6, "LDA": 28.4}, {"member": "0%", "r²SCAN+rVV10": 30.7, "PBEsol": 32.2, "LDA": 30.7}, {"member": "+2%", "r²SCAN+rVV10": 31.1, "PBEsol": 33.0, "LDA": 31.1}], "agreement": {"margin": 0.9, "all methods": {"on_each_member's_sign": {"agree": 3, "disagree": 0}, "on_each_pair's_order": {"agree": 2, "disagree": 0, "too_close_to_tell": 1}}, "PBEsol against r²SCAN+rVV10": {"on_each_member's_sign": {"agree": 3, "disagree": 0}, "on_each_pair's_order": {"agree": 2, "disagree": 0, "too_close_to_tell": 1}, "mean_difference": 1.93, "mean_absolute_difference_as_percent_of_the_mean_size": 6.4, "mean_absolute_difference_in_changes_between_members_as_percent_of_their_mean_size": 31.0}, "LDA against r²SCAN+rVV10": {"on_each_member's_sign": {"agree": 3, "disagree": 0}, "on_each_pair's_order": {"agree": 2, "disagree": 0, "too_close_to_tell": 1}, "mean_difference": 0.0667, "mean_absolute_difference_as_percent_of_the_mean_size": 0.2, "mean_absolute_difference_in_changes_between_members_as_percent_of_their_mean_size": 6.9}}}, {"quantity": "the gap, in eV", "methods_and_checks": ["DFT in VASP at 0 K, in small ordered cells, from structures that the learned potential PET-MAD proposed. Each functional has its own relaxations, but for the hybrids and any G₀W₀, which are on the r²SCAN+rVV10 structures. Of the checks against measurements that bear on such cells, HSE06 passed 1 and missed none, as the members' records say."], "members": [{"member": "−2%", "r²SCAN+rVV10": 5.11, "PBEsol": 4.49, "LDA": 4.43, "HSE06": 6.52, "dielectric-dependent hybrid": 6.9}, {"member": "0%", "r²SCAN+rVV10": 5.14, "PBEsol": 4.53, "LDA": 4.47, "HSE06": 6.59, "dielectric-dependent hybrid": 6.98}, {"member": "+2%", "r²SCAN+rVV10": 5.09, "PBEsol": 4.49, "LDA": 4.43, "HSE06": 6.55, "dielectric-dependent hybrid": 6.94}], "agreement": {"margin": 0.02, "all methods": {"on_each_member's_sign": {"agree": 3, "disagree": 0}, "on_each_pair's_order": {"agree": 2, "disagree": 0, "too_close_to_tell": 1}}, "PBEsol against r²SCAN+rVV10": {"on_each_member's_sign": {"agree": 3, "disagree": 0}, "on_each_pair's_order": {"agree": 2, "disagree": 0, "too_close_to_tell": 1}, "mean_difference": -0.61, "mean_absolute_difference_as_percent_of_the_mean_size": 11.9, "mean_absolute_difference_in_changes_between_members_as_percent_of_their_mean_size": 40.0}, "LDA against r²SCAN+rVV10": {"on_each_member's_sign": {"agree": 3, "disagree": 0}, "on_each_pair's_order": {"agree": 2, "disagree": 0, "too_close_to_tell": 1}, "mean_difference": -0.67, "mean_absolute_difference_as_percent_of_the_mean_size": 13.1, "mean_absolute_difference_in_changes_between_members_as_percent_of_their_mean_size": 40.0}, "HSE06 against r²SCAN+rVV10": {"on_each_member's_sign": {"agree": 3, "disagree": 0}, "on_each_pair's_order": {"agree": 2, "disagree": 0, "too_close_to_tell": 1}, "mean_difference": 1.44, "mean_absolute_difference_as_percent_of_the_mean_size": 28.2, "mean_absolute_difference_in_changes_between_members_as_percent_of_their_mean_size": 100.0}, "dielectric-dependent hybrid against r²SCAN+rVV10": {"on_each_member's_sign": {"agree": 3, "disagree": 0}, "on_each_pair's_order": {"agree": 2, "disagree": 0, "too_close_to_tell": 1}, "mean_difference": 1.83, "mean_absolute_difference_as_percent_of_the_mean_size": 35.7, "mean_absolute_difference_in_changes_between_members_as_percent_of_their_mean_size": 120.0}}}]}